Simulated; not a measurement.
{"formula": "Cu2NbV3(PO4)6", "space_group": "P1", "property": "band gap", "method": {"name": "HSE06, without phonons or spin–orbit coupling", "program": "dft", "known_error": "In our tests on 44 magnetic insulators of 3d metals, HSE06 missed the measured gap, mostly an edge of absorption, by 0.7 eV on average, and was usually too wide."}, "notes": ["HSE06 can hold up moments and open a false gap in a compound that is really a metal, as many with one d electron or a mixed valence are.", "Coordinates of k are in the reciprocal axes of the conventional cell.", "The remaining notes are on the crystal's structure and ground state.", "r²SCAN binds monovalent Cu in oxides too weakly against divalent Cu and the metal, by about 0.1 eV for each Cu atom in our test against measurement. So it makes Cu₂O unstable against CuO and Cu, though the real one is stable.", "r²SCAN+U can choose the wrong magnetic order, or give one to a crystal that really has none.", "With a U, an order of the d orbitals can distort a crystal far more than it really does."], "caution": "The crystal's structure or ground state is in some doubt; see the notes after the results.", "values": {"band_gap_eV": 0.29, "gap_type": "direct", "valence_top_at": "zone-boundary point k = (0.5, 0, −0.5)", "conduction_bottom_at": "zone-boundary point k = (0.5, 0, −0.5)", "least_direct_gap_eV": 0.29, "sizes_of_the_largest_moments_within_atomic_spheres_μB": {"V": 1.52, "Cu": 0.72}}, "structure": {"cell": {"a": 8.585, "b": 8.617, "c": 8.657, "alpha": 90.51, "beta": 119.05, "gamma": 119.74}, "sites": [["Cu", "1a", 0, 0, 0], ["Cu", "1a", 0.0927, 0.7482, 0.4131], ["Nb", "1a", 0.2246, 0.6909, 0.9421], ["V", "1a", 0.2262, 0.2004, 0.4535], ["V", "1a", 0.6447, 0.419, 0.0989], ["V", "1a", 0.6535, 0.9273, 0.6], ["P", "1a", 0.1578, 0.297, 0.7904], ["P", "1a", 0.1582, 0.5259, 0.2832], ["P", "1a", 0.4419, 0.0248, 0.7706], ["P", "1a", 0.4509, 0.1035, 0.2788], ["P", "1a", 0.7239, 0.5938, 0.7828], ["P", "1a", 0.7367, 0.8203, 0.2783], ["O", "1a", 0.1167, 0.4553, 0.7806], ["O", "1a", 0.158, 0.5606, 0.1103], ["O", "1a", 0.1597, 0.2537, 0.6227], ["O", "1a", 0.1757, 0.3637, 0.3126], ["O", "1a", 0.2565, 0.1006, 0.2569], ["O", "1a", 0.278, 0.0113, 0.57], ["O", "1a", 0.2927, 0.8323, 0.7841], ["O", "1a", 0.3318, 0.7147, 0.4509], ["O", "1a", 0.341, 0.9318, 0.1138], ["O", "1a", 0.3706, 0.3756, 0.9789], ["O", "1a", 0.5169, 0.7443, 0.0911], ["O", "1a", 0.5248, 0.1887, 0.9184], ["O", "1a", 0.5352, 0.4205, 0.6146], ["O", "1a", 0.5844, 0.0887, 0.4645], ["O", "1a", 0.5957, 0.2862, 0.2597], ["O", "1a", 0.623, 0.0246, 0.7814], ["O", "1a", 0.7188, 0.8529, 0.4394], ["O", "1a", 0.7318, 0.7771, 0.7713], ["O", "1a", 0.7377, 0.5693, 0.9632], ["O", "1a", 0.7883, 0.6683, 0.2912], ["O", "1a", 0.9117, 0.9928, 0.2745], ["O", "1a", 0.9364, 0.6396, 0.8089], ["O", "1a", 0.9522, 0.4918, 0.2616], ["O", "1a", 0.9798, 0.1241, 0.795]], "relaxed_in": "r²SCAN+U (U = 1 eV on V)", "starting_structure": "a calculated one from the Materials Project"}, "ground_state": {"method": "r²SCAN+U", "program": "dft", "energy_above_hull_meV_per_atom": 23, "band_gap_eV": 0.11, "magnetic_order": "ferrimagnetic"}, "notes_on_the_results": {"notes": ["Both edges belong to the majority spin.", "The remaining notes are on the crystal's structure and ground state.", "The crystal's relaxation moved far from the starting structure.", "The crystal's relaxation began in space group R3 with 36 atoms in the primitive cell, and didn't keep that symmetry."]}, "run_times": {"this_property": ["HSE06 single point with band energies, 3 runs (36 atoms, 3×3×3 k-mesh, spin-polarised): from 2.9 min (bands at 7 k-points) to 4.0 min (bands at 11 k-points) on 32 vCPUs (AMD EPYC), summing to 10 min.", "PBEsol+U single point, 2 runs (36 atoms, 8 k-points, spin-polarised): 29 to 43 s each on 4 vCPUs (AMD EPYC).", "PBEsol+U search for the lowest filling of the orbitals (36 atoms, 8 k-points, spin-polarised, light settings): 18 min on 4 vCPUs (AMD EPYC).", "Together these used 6.8 vCPU-hours."]}}